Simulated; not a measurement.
{"series": "SiH2N(C(CH3)(NCH3))(CH3)* → SiHN(C(CH3)(NCH3))(CH3)* + H*, on the clean faces of conductors", "what_changes": "the face", "about": "These values are gathered from the members' own records, and the series may have further members that aren't given here. A pair of members is compared in the methods that have both. The methods disagree on it if two put it in opposite orders, each by more than any stated margin, and it's otherwise too close to tell if one is within that margin. Signs are counted likewise. A percentage is null where the mean size is within the margin. Agreement between methods doesn't show that they're right.", "quantities": [{"quantity": "the reaction's energy, in eV", "methods_and_checks": ["Plane-wave PAW DFT. rev-vdW-DF2 made the structures and vibrations, from starts that learned potentials proposed, and r²SCAN+rVV10, optB88-vdW and RPBE are single points on those structures. optB88-vdW is close kin to rev-vdW-DF2, so their agreement shows little, and RPBE has no dispersion, so it binds large fragments too weakly. A star marks what is adsorbed. Each fragment is alone in its cell on a clean face, where a film that grows is crowded and rough. Energies are electronic, with no zero-point energy unless they say so. Against 9 binding energies of H, O and small molecules on Ru, Rh and Ir, derived from measurements, the mean absolute error was 0.33 eV (29% of the mean size) in rev-vdW-DF2, 0.49 (43%) in r²SCAN+rVV10, 0.33 (29%) in optB88-vdW and 0.29 (25%) in RPBE. In rev-vdW-DF2, all of them were too strong. RPBE's error is mostly that of NH₃ and two alkanes, which it binds too weakly or not at all. In rev-vdW-DF2, 7 differences between them of over 0.2 eV (0.61 on average) were 25% off, and 100% had the right sign. So rev-vdW-DF2 missed our pass mark (0.2 eV and 25%, with differences under 50% off and 85% right in sign). Trends between faces are barely tested. No measured case had a halogen, a precursor or a large ligand, or was on Mo or a compound."], "members": [{"member": "Co(0001)", "rev-vdW-DF2": -0.16, "r²SCAN+rVV10": -0.06, "optB88-vdW": -0.14, "RPBE": -0.13}, {"member": "CoSi(100)", "rev-vdW-DF2": 0.32, "r²SCAN+rVV10": 0.24, "optB88-vdW": 0.48, "RPBE": 0.34}, {"member": "CoSi₂(110)", "rev-vdW-DF2": 0.07, "r²SCAN+rVV10": 0.06, "optB88-vdW": 0.07, "RPBE": 0.05}, {"member": "CoSi₂(111)", "rev-vdW-DF2": 0.0, "r²SCAN+rVV10": -0.16, "optB88-vdW": 0.07, "RPBE": -0.05}, {"member": "CsCl-type RuSi(110)", "rev-vdW-DF2": 0.17, "r²SCAN+rVV10": 0.21, "optB88-vdW": 0.17, "RPBE": 0.19}, {"member": "Cu(111)", "rev-vdW-DF2": 0.23, "r²SCAN+rVV10": 0.14, "optB88-vdW": 0.31, "RPBE": 0.18}, {"member": "Ir(111)", "rev-vdW-DF2": -0.82, "r²SCAN+rVV10": -0.96, "optB88-vdW": -0.79, "RPBE": -1.09}, {"member": "IrSi(011)", "r²SCAN+rVV10": -0.52, "optB88-vdW": -0.41}, {"member": "MnP-type RhSi(011)", "rev-vdW-DF2": -0.17, "r²SCAN+rVV10": -0.17, "optB88-vdW": -0.26, "RPBE": -0.16}, {"member": "Ni(111)", "rev-vdW-DF2": -0.26, "r²SCAN+rVV10": -0.2, "optB88-vdW": -0.24, "RPBE": -0.24}, {"member": "NiSi(010)", "rev-vdW-DF2": -0.29, "r²SCAN+rVV10": -0.36, "optB88-vdW": -0.29, "RPBE": -0.28}, {"member": "NiSi(111)", "note": "SiHN(C(CH3)(NCH3))(CH3)* moves an atom of the slab by 1.09 Å, so it doesn't simply lie on the face as that was cut.", "rev-vdW-DF2": -0.27, "r²SCAN+rVV10": -0.41, "optB88-vdW": -0.23, "RPBE": -0.35}, {"member": "NiSi₂(111)", "rev-vdW-DF2": -0.04, "r²SCAN+rVV10": -0.15, "optB88-vdW": 0.01, "RPBE": -0.03}, {"member": "Ru(0001)", "rev-vdW-DF2": -0.14, "r²SCAN+rVV10": -0.12, "optB88-vdW": -0.12, "RPBE": -0.13}, {"member": "Ru(10-11)", "rev-vdW-DF2": -0.86, "r²SCAN+rVV10": -0.98, "optB88-vdW": -0.77, "RPBE": -0.84}, {"member": "Ru(10-15)", "rev-vdW-DF2": -0.61, "r²SCAN+rVV10": -0.62, "optB88-vdW": -0.58, "RPBE": -0.57}, {"member": "ScSi(010)", "rev-vdW-DF2": -0.26, "r²SCAN+rVV10": -0.26, "optB88-vdW": -0.23, "RPBE": -0.22}, {"member": "δ-Ni₂Si(100)", "rev-vdW-DF2": 0.09, "r²SCAN+rVV10": 0.04, "optB88-vdW": 0.16, "RPBE": -0.2}]}, {"quantity": "the barrier, as the rise from the reactants to the highest of them, the top and the products, in eV", "methods_and_checks": ["Plane-wave PAW DFT. rev-vdW-DF2 made the structures and vibrations, from starts that learned potentials proposed, and r²SCAN+rVV10, optB88-vdW and RPBE are single points on those structures. optB88-vdW is close kin to rev-vdW-DF2, so their agreement shows little, and RPBE has no dispersion, so it binds large fragments too weakly. A star marks what is adsorbed. Each fragment is alone in its cell on a clean face, where a film that grows is crowded and rough. Energies are electronic, with no zero-point energy unless they say so. Against 15 barriers of small molecules on Ru, Rh, Ir and NiAl, derived from measurements (three are those of functionals that match molecular beams, one of them RPBE), the mean absolute error was 0.41 eV (46% of the mean size) in rev-vdW-DF2, 0.50 (55%) in r²SCAN+rVV10, 0.35 (39%) in optB88-vdW and 0.16 (18%) in RPBE. On average rev-vdW-DF2 put the 7 from the gas 0.56 eV (77%) too low, the 5 splittings on the surface 0.29 eV (31%) too low and the 3 recombinations 0.28 eV (22%) too high. In rev-vdW-DF2, 29 differences between them of over 0.2 eV (0.87 on average) were 58% off, and 86% had the right sign. So rev-vdW-DF2 missed our pass mark (0.2 eV and 25%, with differences under 50% off and 85% right in sign). RPBE met it. Trends between faces are barely tested. No measured case had a halogen, a precursor or a large ligand, or was on Mo or a silicide."]}]}